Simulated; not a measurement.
{"formula": "Gd3Ni8Al", "space_group": "P6_3/mmc", "property": "electric field gradients and quadrupole couplings", "method": {"name": "r²SCAN", "program": "our DFT code", "known_error": "In our tests on 74 crystals, none a known magnet or with a U, 83 quadrupole couplings lay typically 10% from the measured ones, but small ones can be far off, and in four salts with nearly degenerate d orbitals Fe's Mössbauer splittings were mostly 1.6 to 3 times too large."}, "notes": ["The gradients are for atoms at rest. Vzz is the tensor's principal value of largest size. A coupling is the size of eQVzz/h, for the isotope's tabulated quadrupole moment Q (Stone, IAEA, INDC(NDS)-0833, 2021). A site's number counts its element's sites in the structure's order.", "Spin–orbit coupling is left out, which can move the gradients at and beside Gd. In our tests it moved some heavy elements' by next to nothing, and Bi's in Bi₂Se₃ by over half.", "The gradient at Gd1 and Gd2 is less sure than the known error says: in our tests on three metals, Gd's was 0.4 to 1.6 times the measured one.", "The gradients are those of the magnetic state, whose order, uneven filling of the orbitals or slight distortion can give a site a gradient or an asymmetry that the structure's symmetry forbids. Where it makes a site's atoms differ, the largest is given. An NQR line leaves out the hyperfine field of that order, which would split it.", "The remaining notes are on the crystal's structure and ground state.", "r²SCAN can give a metal moments that are too large, or that the real one lacks, and can choose the wrong order."], "caution": "Some of these results are doubtful; see the notes after them.", "structure": {"cell": {"a": 5.047, "c": 15.99}, "sites": [["Gd", "2c", "1/3", "2/3", 0.25], ["Gd", "4f", "1/3", "2/3", 0.0461], ["Ni", "2b", 0, 0, 0.25], ["Ni", "2d", "1/3", "2/3", 0.75], ["Ni", "12k", 0.1685, 0.337, 0.6267], ["Al", "2a", 0, 0, 0]], "relaxed_in": "r²SCAN", "starting_structure": "a calculated one from the Open Quantum Materials Database"}, "values": {"sites": {"Gd1": {"Vzz_1e21_V_per_m2": 18.6, "asymmetry": 0.0, "isotope": "155Gd", "quadrupole_coupling_size_MHz": 571, "highest_NQR_line_MHz": 285}, "Gd2": {"Vzz_1e21_V_per_m2": 4.02, "asymmetry": 0.0, "isotope": "155Gd", "quadrupole_coupling_size_MHz": 124, "highest_NQR_line_MHz": 61.8}, "Ni1": {"Vzz_1e21_V_per_m2": -0.88, "asymmetry": 0.0, "isotope": "61Ni", "quadrupole_coupling_size_MHz": 3.45, "highest_NQR_line_MHz": 1.73}, "Ni2": {"Vzz_1e21_V_per_m2": -0.77, "asymmetry": 0.0, "isotope": "61Ni", "quadrupole_coupling_size_MHz": 3.03, "highest_NQR_line_MHz": 1.52}, "Ni3": {"Vzz_1e21_V_per_m2": -3.63, "asymmetry": 0.28, "isotope": "61Ni", "quadrupole_coupling_size_MHz": 14.2, "highest_NQR_line_MHz": 7.2}, "Al": {"Vzz_1e21_V_per_m2": -1.63, "asymmetry": 0.0, "Vzz_axis": "along c", "isotope": "27Al", "quadrupole_coupling_size_MHz": 5.8, "highest_NQR_line_MHz": 1.74}}}, "ground_state": {"method": "r²SCAN", "program": "our DFT code", "energy_above_hull_meV_per_atom": 49, "magnetic_order": "ferrimagnetic", "kind_of_order_is_decided_in_this_method": false}, "notes_on_the_results": {"notes": ["By Löwdin's projections, Al's p orbital along the axis of Vzz holds 0.94 electrons, and the two across it 0.80 each on average. These counts move charge from anions to cations, so they compare only between sites with like neighbours, and to about 0.03 electron. In our tests an imbalance of under 0.2 electron followed the gradient poorly.", "The gradient at Ni1, Ni2 and Ni3 is less sure than the known error says. In our repeats of gradients over 0.3 × 10²¹ V/m² that passed our other checks, our DFT code's and VASP's sizes differed by over a quarter at 17 of 48 sites of Ni and 12 of 44 of Ir, against 4% of all others.", "At Gd1, Gd2, Ni1, Ni2 and Ni3, a coarser mesh of k-points may change the gradient by up to a quarter, or by 0.04 × 10²¹ V/m² where it is small.", "The remaining notes are on the crystal's structure and ground state.", "The magnetic order is undecided, since the lowest states are too close to rank with confidence."]}, "run_times": {"this_property": ["Our DFT code, r²SCAN single point with electric field gradients, 2 runs (24 atoms, spin-polarised): 69 s (400 k-points) and 5.2 min (676 k-points) on 16 vCPUs.", "Our DFT code, r²SCAN single point (24 atoms, 400 k-points, spin-polarised): 4.2 min on 16 vCPUs (Intel Xeon).", "Together these used 2.8 vCPU-hours."]}}